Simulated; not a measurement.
{"formula": "ScFe2In", "space_group": "Pmma", "property": "plasma frequency and Fermi velocity", "method": {"name": "r²SCAN", "program": "The DFT code and BoltzTraP2 26.3.1", "known_error": "In our tests on 28 metals, its plasma frequencies missed the measured ones by 13% in the median and were mostly too high, most of all in the magnets Fe and FeSn, at 1.7 and 2.6 times the measured."}, "notes": ["BoltzTraP2 interpolated the bands from 2380 irreducible k-points. The sums over the Fermi surface are at 300 K, without spin–orbit coupling. The plasma frequency is Drude's, unscreened. All electrons are taken to have one mean free path λ, which isn't calculated. Correlations that make electrons heavier are left out.", "These are the figures of the magnetic order that is given, and can change much with that order.", "The remaining notes are on the crystal's structure and ground state.", "r²SCAN puts the magnetic metals Cr, Fe and Co too low in energy beside many of their compounds, so one that has been made can seem unstable, most of all where that element is among its competing phases.", "r²SCAN can give a metal moments that are too large, or that the real one lacks, and can choose the wrong order."], "caution": "The crystal's structure or ground state is in some doubt; see the notes after the results.", "structure": {"cell": {"a": 4.905, "b": 4.01, "c": 6.969}, "sites": [["Sc", "2e", 0.25, 0, 0.2886], ["Fe", "2b", 0, 0.5, 0], ["Fe", "2e", 0.25, 0, 0.9101], ["In", "2f", 0.25, 0.5, 0.6398]], "relaxed_in": "r²SCAN", "starting_structure": "a calculated one from the Alexandria database"}, "values": {"plasma_frequency_eV": 2.45, "rms_fermi_velocity_1e5_m_per_s": 2.56, "resistivity_times_mean_free_path_1e-16_ohm_m2": 22.9, "lowest_plasma_frequency_eV": 1.51, "highest_plasma_frequency_eV": 2.84, "resistivity_times_mean_free_path_along_best_axis_1e-16_ohm_m2": 17.2, "resistivity_times_mean_free_path_along_worst_axis_1e-16_ohm_m2": 49.7}, "ground_state": {"method": "r²SCAN", "program": "dft", "energy_above_hull_meV_per_atom": 78, "magnetic_order": "antiferromagnetic", "kind_of_order_is_decided_in_this_method": false}, "notes_on_the_results": {"notes": ["The plasma frequency is 2.84 eV along a, 2.78 along b and 1.51 along c, with a root mean square of 2.45. On their own k-mesh, these sums have 0.60 states per eV and atom at the Fermi level.", "The resistivity times λ is 17.2 × 10⁻¹⁶ Ω m² along a, 19.0 along b and 49.7 along c, with a harmonic mean of 22.9.", "The remaining notes are on the crystal's structure and ground state.", "The magnetic order is undecided, since the lowest states are too close to rank with confidence."]}, "run_times": {"this_property": ["r²SCAN single point with band energies, 14 runs (16 atoms, 324 k-points, spin-polarised): from 33 s (bands at 64 k-points) to 1.7 min (bands at 320 k-points) on 16 vCPUs (AMD EPYC), summing to 17 min.", "BoltzTraP2, band interpolation and Boltzmann transport, 5 runs (16 atoms, 18 bands): from 6 s (64 irreducible k-points) to 54 s (2,380 irreducible k-points) on 4 vCPUs (AMD EPYC), summing to 85 s.", "Together these used 4.6 vCPU-hours."]}}